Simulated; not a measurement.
{"material": "amorphous SiO₂/largely crystalline HfO₂ with an oxide layer of 75% Tc and 25% Ge", "family": "dipole layers between amorphous silica and largely crystalline hafnia", "design": {"dopant": "Ge", "codopant": "Tc", "share": 75}, "added_cations_1e14_per_cm2": {"Ge": 1.81, "Tc": 5.44}, "method": "Learned potentials made this structure. NEP89 quenched the two films, and PET-MAD relaxed them, and then, with every mass set to 25 u, melted the middle of the stack at 5000 K, held it at 3200 K for 4.5 ps, cooled it to 1400 K in 9 ps and then to 100 K, and relaxed it. r²SCAN at 500 eV (PAW, Γ point, dipole correction) then relaxed it for up to 12 steps, towards 0.12 eV/Å. Atoms tagged 0 stayed where the potentials put them, and those tagged 2 moved as one body. The undoped stacks' and crystalline oxides' values were calculated beforehand in the DFT code, with the same PAW files. A threshold shift is the vacuum step of a blank, which is the same stack with a layer of HfO₂, less this stack's. In trials with Tc alone, no chain of bonds joined the silica to the hafnia in 8 of 11 cells. The shift of such a cell is that of two separate faces with the oxide between them, and not of a bonded gate stack.", "check_against_measurements": "This method missed its check: for six elements, differences between mean shifts were 0.32 V off, where 0.25 was allowed and predicting no change gives 0.44. That supports a large change's direction, and not its size. The other quantities are unchecked. No measured shift was compared for Ge. No measured shift was compared for Tc.", "limits": "There is no silicon channel, gate metal or fixed charge, and the layer was put at the interface by hand. The potentials have no explicit long-range electrostatics. PET-MAD's energies favour large dipoles more than r²SCAN's do, so it probably exaggerates differences between layers. The slab's free faces can set its gap. The melt's height is fixed by an assumed volume for each oxide, which the added thickness mostly repeats.", "note": "This is one small glass. Its step scatters from glass to glass by 0.6 to 1.2 V, depending on the layer, so only the mean of many is a prediction. A state's shares are as the DFT code divides it among the atoms, and another division would give other shares.", "zero_of_the_shifts": "The blank only adds HfO₂ to HfO₂, which should shift nothing, yet its vacuum step lies 0.26 ± 0.05 V from that of the stack with no layer, for an unknown cause. So the zero of these shifts is unsure by about that much, and those from the blank were mostly more negative than the measured ones.", "r2SCAN": {"vacuum_step_hafnia_less_silica_eV": -0.413, "slab_gap_eV": 1.159, "highest_filled_state_shares": {"O": 0.95, "Si": 0.0, "Hf": 0.05, "Tc": 0.0, "Ge": 0.0}, "lowest_empty_state_shares": {"O": 0.46, "Si": 0.0, "Hf": 0.04, "Tc": 0.51, "Ge": 0.0}, "threshold_shift_V": -1.136, "largest_force_left_eV_per_angstrom": 0.112, "dopants": {"Ge": {"effective_coordination_number": 3.94, "oxygen_bond_angstrom": 1.75, "share_of_its_oxygens_on_Si": 0.75, "share_of_its_oxygens_on_Hf": 0.0}, "Tc": {"effective_coordination_number": 3.94, "oxygen_bond_angstrom": 1.735, "share_of_its_oxygens_on_Si": 0.08, "share_of_its_oxygens_on_Hf": 0.46}}, "Si_O_Si_bridges": 44, "oxygens_on_one_Si": 8, "O_O_bonds": 0}, "structure_from_the_learned_potentials": {"cell_angstrom": [10.5, 10.5, 32.0], "elements": "O O Si O O O O O O O Si O O O Si Si O O Si Si O O Si Si O O Si O Si Si O Si Si Si Si Si O Si Si O Si O Si O O O O O Si O O O O O O Si O O O O O O O Si O O Si O O O O O Hf O O Hf O O O O O Hf Hf Hf O Hf O O O O Hf O O O Hf O O Hf Hf O O O O O O O Hf O O O Hf Hf Hf O O O O O O O O Hf O O O Hf Hf Hf O Hf O Hf O O Hf O O O O Hf Hf Hf O O O Tc O O O Tc Ge Ge O Tc O O O O O O O O O O O O Tc O O O O O O Tc O O Tc", "tags": "010111010010110100001001011111000111000000000101000011110111110111111000211212212211112222212211112211211212211121122121221121121222211211221221111111111111111111111111111111111", "positions_angstrom": [[8.918, 8.432, 8.556], [2.309, 10.435, 12.703], [9.775, 1.052, 7.322], [8.174, 10.287, 10.238], [8.911, 7.81, 11.031], [5.895, 0.334, 11.351], [4.837, 8.443, 8.154], [9.707, 6.533, 13.13], [6.283, 1.078, 8.77], [0.777, 1.049, 6.735], [4.526, 6.582, 11.679], [5.702, 6.305, 5.725], [1.394, 9.878, 10.064], [4.874, 6.456, 10.11], [7.134, 6.383, 6.598], [2.18, 1.113, 13.827], [3.78, 4.45, 5.47], [2.109, 9.531, 5.61], [1.842, 8.138, 6.451], [5.511, 2.351, 8.124], [4.817, 8.114, 12.18], [2.535, 3.349, 7.424], [4.111, 5.93, 6.121], [8.446, 3.598, 10.683], [6.579, 3.515, 7.901], [1.657, 0.378, 15.208], [0.67, 0.86, 9.943], [6.072, 3.145, 13.468], [10.207, 7.235, 11.775], [8.146, 8.703, 9.939], [4.159, 5.885, 7.745], [8.142, 3.76, 7.623], [2.794, 3.078, 8.993], [0.281, 3.38, 12.779], [1.866, 5.276, 11.12], [9.126, 5.465, 14.172], [8.94, 2.442, 7.023], [2.239, 0.499, 6.308], [9.228, 8.556, 6.965], [8.087, 7.658, 6.196], [5.133, 6.892, 8.588], [8.111, 5.044, 6.598], [3.501, 2.99, 6.16], [4.367, 2.756, 9.193], [4.866, 2.257, 6.65], [0.128, 0.695, 11.49], [2.849, 6.98, 5.802], [7.562, 4.591, 11.618], [3.508, 9.333, 8.483], [3.264, 0.193, 7.589], [6.653, 6.576, 8.14], [2.259, 8.384, 8.02], [6.557, 8.402, 10.08], [0.535, 6.192, 10.841], [1.543, 4.275, 12.344], [1.148, 9.898, 11.71], [0.204, 7.961, 6.508], [2.395, 4.443, 9.833], [7.558, 2.267, 10.702], [5.339, 5.546, 12.601], [2.95, 6.293, 11.752], [0.949, 2.097, 13.482], [8.663, 4.085, 9.134], [6.983, 0.87, 10.249], [3.836, 9.664, 10.037], [9.863, 3.288, 11.422], [6.597, 4.593, 12.949], [1.804, 1.955, 9.61], [9.86, 4.051, 13.933], [9.102, 10.183, 6.713], [2.8, 1.732, 5.377], [9.939, 0.973, 8.942], [10.291, 7.887, 26.196], [7.725, 7.357, 19.678], [4.944, 10.117, 22.925], [6.791, 2.639, 26.199], [8.258, 5.226, 22.946], [1.544, 3.932, 26.57], [3.291, 1.164, 24.809], [6.714, 4.944, 20.951], [10.289, 9.138, 24.613], [3.291, 2.638, 26.196], [5.244, 6.396, 21.479], [0.202, 0.352, 19.622], [9.907, 7.396, 21.802], [7.933, 9.254, 19.1], [8.541, 1.493, 26.623], [3.291, 6.414, 24.811], [6.792, 6.414, 24.81], [8.54, 9.182, 26.571], [8.541, 5.301, 25.098], [1.95, 2.563, 22.166], [10.292, 6.416, 24.807], [1.54, 1.491, 26.621], [3.425, 7.157, 19.065], [3.586, 1.861, 13.963], [6.006, 4.128, 18.178], [0.051, 3.237, 22.069], [3.291, 7.888, 26.198], [5.041, 1.492, 26.622], [1.54, 5.018, 22.967], [4.782, 8.938, 15.243], [10.29, 1.165, 24.81], [1.484, 10.487, 23.066], [10.45, 2.061, 20.457], [5.042, 6.742, 26.623], [1.281, 6.396, 21.442], [6.79, 9.137, 24.614], [10.29, 3.889, 24.616], [10.28, 4.958, 21.014], [6.989, 3.587, 22.551], [6.824, 9.552, 22.42], [6.792, 7.886, 26.198], [1.747, 7.934, 22.622], [8.706, 2.709, 22.538], [5.037, 3.932, 26.571], [8.538, 3.934, 26.573], [1.571, 7.038, 19.572], [6.791, 1.164, 24.811], [5.33, 6.395, 19.399], [8.543, 6.741, 26.623], [5.041, 0.051, 25.098], [0.374, 5.154, 17.951], [1.497, 7.212, 16.599], [3.291, 3.888, 24.613], [3.249, 3.933, 22.482], [8.549, 6.079, 21.138], [1.54, 0.052, 25.095], [3.264, 5.468, 21.063], [5.041, 5.302, 25.098], [5.04, 9.182, 26.571], [8.54, 0.053, 25.098], [6.791, 3.887, 24.615], [5.079, 5.071, 23.007], [3.024, 9.475, 22.22], [1.539, 9.182, 26.569], [5.989, 0.817, 15.333], [1.99, 3.734, 16.102], [3.291, 9.136, 24.613], [10.291, 2.638, 26.199], [10.434, 9.27, 22.387], [1.54, 5.302, 25.098], [1.54, 6.741, 26.623], [3.964, 8.003, 20.938], [6.715, 1.367, 21.948], [0.025, 6.534, 17.075], [6.457, 9.959, 20.386], [3.457, 5.491, 17.698], [1.287, 0.253, 17.825], [4.946, 9.722, 16.712], [5.267, 9.259, 10.956], [5.202, 2.136, 14.634], [3.853, 0.414, 20.681], [5.378, 1.256, 20.728], [6.982, 6.375, 17.13], [8.404, 5.023, 19.061], [9.815, 1.532, 16.019], [4.845, 2.827, 21.587], [8.637, 10.126, 23.025], [7.524, 5.289, 14.101], [1.372, 9.744, 20.783], [9.269, 9.735, 20.591], [0.628, 8.488, 12.242], [10.032, 9.275, 15.797], [9.329, 10.405, 18.122], [6.532, 9.586, 17.541], [6.826, 5.544, 18.576], [9.644, 7.648, 18.015], [4.705, 3.426, 15.89], [9.492, 6.019, 15.664], [5.836, 1.772, 19.217], [4.019, 8.57, 17.811], [6.727, 7.583, 22.109], [3.386, 3.864, 17.02], [3.235, 2.782, 18.284], [3.96, 0.563, 16.908], [0.235, 0.191, 16.374]]}, "structure_after_r2SCAN": {"cell_angstrom": [10.5, 10.5, 32.0], "elements": "O O Si O O O O O O O Si O O O Si Si O O Si Si O O Si Si O O Si O Si Si O Si Si Si Si Si O Si Si O Si O Si O O O O O Si O O O O O O Si O O O O O O O Si O O Si O O O O O Hf O O Hf O O O O O Hf Hf Hf O Hf O O O O Hf O O O Hf O O Hf Hf O O O O O O O Hf O O O Hf Hf Hf O O O O O O O O Hf O O O Hf Hf Hf O Hf O Hf O O Hf O O O O Hf Hf Hf O O O Tc O O O Tc Ge Ge O Tc O O O O O O O O O O O O Tc O O O O O O Tc O O Tc", "tags": "010111010010110100001001011111000111000000000101000011110111110111111000211212212211112222212211112211211212211121122121221121121222211211221221111111111111111111111111111111111", "positions_angstrom": [[8.918, 8.432, 8.556], [2.382, 10.498, 12.64], [9.775, 1.052, 7.322], [8.177, 10.325, 10.229], [8.953, 7.886, 11.038], [5.899, 0.364, 11.357], [4.837, 8.443, 8.154], [9.782, 6.541, 13.062], [6.283, 1.078, 8.77], [0.777, 1.049, 6.735], [4.546, 6.626, 11.672], [5.702, 6.305, 5.725], [1.419, 9.903, 10.04], [4.912, 6.465, 10.111], [7.134, 6.383, 6.598], [2.256, 1.178, 13.769], [3.78, 4.45, 5.47], [2.109, 9.531, 5.61], [1.842, 8.138, 6.451], [5.511, 2.351, 8.124], [4.836, 8.152, 12.174], [2.535, 3.349, 7.424], [4.111, 5.93, 6.121], [8.458, 3.62, 10.68], [6.579, 3.515, 7.901], [1.734, 0.495, 15.145], [0.668, 0.872, 9.944], [6.169, 3.212, 13.35], [10.265, 7.289, 11.731], [8.161, 8.741, 9.939], [4.159, 5.885, 7.745], [8.142, 3.76, 7.623], [2.794, 3.078, 8.993], [0.305, 3.444, 12.754], [1.881, 5.339, 11.072], [9.175, 5.52, 14.13], [8.94, 2.442, 7.023], [2.239, 0.499, 6.308], [9.228, 8.556, 6.965], [8.087, 7.658, 6.196], [5.133, 6.892, 8.588], [8.111, 5.044, 6.598], [3.501, 2.99, 6.16], [4.367, 2.756, 9.193], [4.866, 2.257, 6.65], [0.139, 0.689, 11.488], [2.849, 6.98, 5.802], [7.608, 4.675, 11.57], [3.508, 9.333, 8.483], [3.264, 0.193, 7.589], [6.653, 6.576, 8.14], [2.259, 8.384, 8.02], [6.576, 8.429, 10.084], [0.576, 6.276, 10.747], [1.517, 4.401, 12.325], [1.204, 9.928, 11.693], [0.204, 7.961, 6.508], [2.405, 4.455, 9.819], [7.548, 2.303, 10.714], [5.364, 5.602, 12.597], [2.973, 6.34, 11.711], [1.05, 2.178, 13.384], [8.663, 4.085, 9.134], [6.984, 0.902, 10.255], [3.849, 9.666, 10.032], [9.878, 3.306, 11.406], [6.656, 4.689, 12.899], [1.794, 1.974, 9.613], [9.878, 4.088, 13.918], [9.102, 10.183, 6.713], [2.8, 1.732, 5.377], [9.939, 0.973, 8.942], [10.473, 7.987, 25.926], [7.806, 7.511, 19.428], [5.132, 10.303, 22.634], [6.973, 2.739, 25.929], [8.462, 5.338, 22.65], [1.726, 4.032, 26.301], [3.473, 1.264, 24.539], [6.889, 5.078, 20.643], [10.471, 9.238, 24.343], [3.473, 2.738, 25.927], [5.404, 6.479, 21.204], [0.335, 0.594, 19.428], [10.086, 7.537, 21.448], [8.09, 9.399, 18.845], [8.723, 1.593, 26.353], [3.473, 6.515, 24.541], [6.974, 6.514, 24.541], [8.721, 9.282, 26.301], [8.723, 5.402, 24.828], [2.078, 2.694, 21.982], [10.474, 6.516, 24.537], [1.722, 1.591, 26.351], [3.667, 7.531, 18.792], [3.677, 1.927, 13.874], [6.177, 4.341, 17.887], [0.197, 3.44, 21.954], [3.473, 7.988, 25.928], [5.222, 1.592, 26.352], [1.679, 5.145, 22.7], [4.728, 9.41, 15.092], [10.472, 1.265, 24.54], [1.659, 10.592, 22.804], [10.552, 2.239, 20.336], [5.224, 6.842, 26.353], [1.474, 6.513, 21.125], [6.972, 9.237, 24.344], [10.472, 3.989, 24.346], [10.462, 5.087, 20.737], [7.174, 3.708, 22.291], [6.991, 9.625, 22.177], [6.974, 7.987, 25.928], [1.912, 8.059, 22.3], [8.866, 2.821, 22.401], [5.219, 4.033, 26.302], [8.719, 4.034, 26.303], [1.832, 7.219, 19.279], [6.973, 1.265, 24.541], [5.433, 6.536, 19.125], [8.725, 6.841, 26.353], [5.223, 0.152, 24.828], [0.594, 5.406, 17.798], [1.529, 7.425, 16.256], [3.473, 3.988, 24.343], [3.399, 4.045, 22.245], [8.736, 6.2, 20.849], [1.722, 0.152, 24.826], [3.442, 5.594, 20.876], [5.223, 5.402, 24.829], [5.222, 9.282, 26.301], [8.721, 0.153, 24.828], [6.972, 3.987, 24.345], [5.289, 5.137, 22.729], [3.191, 9.619, 21.954], [1.721, 9.282, 26.299], [6.127, 1.098, 15.33], [2.099, 4.019, 15.961], [3.473, 9.236, 24.344], [10.473, 2.738, 25.929], [10.608, 9.382, 22.107], [1.722, 5.402, 24.829], [1.722, 6.842, 26.353], [4.172, 8.163, 20.704], [6.937, 1.544, 21.621], [0.14, 6.748, 16.916], [6.617, 10.088, 20.147], [3.66, 5.934, 17.245], [1.362, 0.692, 17.651], [5.088, 10.198, 16.523], [5.285, 9.29, 10.949], [5.248, 2.326, 14.546], [4.03, 0.492, 20.377], [5.542, 1.363, 20.483], [7.074, 6.646, 16.879], [8.593, 5.258, 18.729], [9.865, 1.718, 15.694], [4.951, 2.883, 21.342], [8.802, 10.205, 22.746], [7.57, 5.377, 14.06], [1.521, 9.932, 20.513], [9.411, 9.871, 20.297], [0.705, 8.514, 12.227], [10.108, 9.461, 15.635], [9.453, 10.654, 17.856], [6.684, 9.886, 17.301], [6.984, 5.761, 18.3], [9.803, 7.9, 17.87], [4.808, 3.681, 15.709], [9.539, 6.124, 15.608], [5.936, 1.897, 18.958], [4.176, 9.03, 17.658], [6.861, 7.682, 21.877], [3.514, 4.241, 16.826], [3.387, 3.359, 18.239], [4.087, 1.016, 16.844], [0.22, 0.405, 16.264]]}, "run_times": ["melt and quench of 2 cells with the learned potential PET-MAD, 64 runs (177 atoms): 2,318 to 9,558 s each on 4 vCPUs (AMD EPYC, Intel Xeon).", "r²SCAN relaxation, 124 runs (177 atoms): 171 to 2,116 s each on 16 vCPUs (AMD EPYC, Intel Xeon).", "HSE06 single point, 3 runs (177 atoms): 938 to 993 s each on 16 vCPUs (AMD EPYC)."]}